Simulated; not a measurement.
{"formula": "TbMgCo4", "space_group": "F-43m", "property": "Bader charges", "method": {"name": "r²SCAN, with Bader's analysis of the density", "program": "our DFT code", "known_error": "In our tests on ten compounds of lanthanides with 4f in the core, our DFT code's charge on the lanthanide was 0.03 to 0.08 e higher than VASP's, and no other element's differed by more."}, "notes": ["A Bader charge is not an oxidation state: in a salt it's usually smaller, and in an alloy it also counts how the atoms share the space.", "Our own script averages the atoms' charges, and gives any maximum of the density on a bond between two like atoms of a non-metal or metalloid to those atoms.", "Electrons between the atoms, as in an electride, count as an atom's unless the density has a maximum there.", "The remaining notes are on the crystal's structure and ground state.", "Tb is calculated as trivalent, with its 4f electrons held in the core, so their moment and levels are left out. Its PAW file is pslibrary's, regenerated with an added f projector that was set by agreement with VASP.", "r²SCAN puts the magnetic metals Cr, Fe and Co too low in energy beside many of their compounds, so one that has been made can seem unstable, most of all where that element is among its competing phases.", "r²SCAN can give a metal moments that are too large, or that the real one lacks, and can choose the wrong order."], "structure": {"cell": {"a": 7.016}, "sites": [["Tb", "4a", 0, 0, 0], ["Mg", "4c", 0.25, 0.25, 0.25], ["Co", "16e", 0.6252, 0.6252, 0.6252]], "relaxed_in": "r²SCAN", "starting_structure": "a calculated one from the Materials Project"}, "values": {"mean_charges_e": {"Tb": 1.3, "Mg": 1.54, "Co": -0.71}, "mean_basin_volumes_Å3": {"Tb": 15.9, "Mg": 5.9, "Co": 16.1}}, "ground_state": {"method": "r²SCAN", "program": "our DFT code", "energy_above_hull_meV_per_atom": 24, "magnetic_order_without_4f_moments": "ferromagnetic"}, "run_times": {"this_property": ["Our DFT code, r²SCAN single point with Bader charges (6 atoms, 1,024 k-points, spin-polarised): 32 s on 4 vCPUs (AMD EPYC)."]}}